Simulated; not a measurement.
{"formula": "LaRu2B2", "space_group": "Fddd", "property": "relaxed structure and formation energy", "method": {"name": "r²SCAN", "program": "dft", "known_error": "On alloys and other crystals with few anions or none in our tests, it missed measured formation enthalpies by 0.05 eV per atom and volumes by 1.5% on average."}, "notes": ["A learned potential took the relaxation's first steps, and DFT finished it. No distortion of lower symmetry was looked for, except any that an order of spins or orbitals brings, so the crystal may be unstable against one.", "The hull is built from a list of measured and predicted phases of these elements, in the same method. Most of those were relaxed by a learned potential and then loosely by DFT, which in a few left the potential's cell as it was.", "In our tests the cohesive energies of 22 transition metals missed by 0.4 eV per atom on average, and a compound carries its elements' errors in proportion.", "The states at the Fermi level are averaged over about 0.1 eV.", "The formation energy is relative to double hcp La, hcp Ru and α-rhombohedral B.", "Our list of phases has no other structure of this formula, so none was compared."], "values": {"formation_energy_eV_per_atom": -0.593, "energy_above_hull_meV_per_atom": 0, "cohesive_energy_eV_per_atom": 6.37, "band_gap_eV": 0.0, "states_at_fermi_level_per_eV_per_atom": 0.38, "unenhanced_sommerfeld_coefficient_mJ_per_K2_per_mol_of_atoms": 0.89, "density_g_per_cm3": 7.97, "volume_Å3_per_atom": 15.12, "magnetic_order": "none", "dimensions_of_bonding": 3, "is_polar": false, "nearest_neighbours_Å": {"Ru–B": 2.1, "La–B": 2.95}, "neighbours": {"La": "6 B (2 at 2.95 and 4 at 3.08 Å), 10 Ru (4 at 3.04, 4 at 3.53 and 2 at 3.69 Å) and 4 La at 3.79 Å [4 more B at 3.64 Å]", "Ru": "4 B (2 at 2.10 and 2 at 2.14 Å), 3 Ru (1 at 2.77 and 2 at 2.82 Å) and 4 La (2 at 3.04 and 2 at 3.53 Å)", "B": "4 Ru (2 at 2.10 and 2 at 2.14 Å) and 3 La (1 at 2.95 and 2 at 3.08 Å)"}, "lowest_mixture_of_other_formulas": [{"formula": "La2Ru7B8", "space_group": "P4_2/m", "share_of_atoms": 0.85, "formation_energy_eV_per_atom": -0.567, "structure_is_by_analogy": true}, {"formula": "La2Ru", "space_group": "Pnma", "share_of_atoms": 0.15, "formation_energy_eV_per_atom": -0.319, "structure_is_from": "OQMD"}], "energy_above_that_mixture_meV_per_atom": -64}, "structure": {"origin_choice": 2, "cell": {"a": 6.502, "b": 9.17, "c": 10.144}, "sites": [["La", "8a", 0.125, 0.125, 0.125], ["Ru", "16g", 0.125, 0.125, 0.4883], ["B", "16f", 0.125, 0.4471, 0.125]], "relaxed_in": "r²SCAN", "before_relaxation": {"source": "a calculated one from the Open Quantum Materials Database", "space_group": "Fddd", "origin_choice": 2, "cell": {"a": 6.524, "b": 9.202, "c": 10.187}, "sites": [["La", "8a", 0.125, 0.125, 0.125], ["Ru", "16g", 0.125, 0.125, 0.4885], ["B", "16f", 0.125, 0.446, 0.125]]}}, "notes_on_the_results": {"notes": ["The relaxed crystal is itself among the listed phases, one built by analogy with a form of PrRu₂B₂.", "No lower state came from starting with parallel spins."]}, "run_times": {"relaxation_and_ground_state": ["r²SCAN single point, 5 runs (10 atoms): from 10 s (245 k-points, light settings) to 48 s (245 k-points, spin-polarised, light settings) on 4 vCPUs, summing to 2.8 min.", "r²SCAN relaxation (10 atoms, 256 k-points, 7 steps): 14 s on 16 vCPUs (AMD EPYC).", "r²SCAN single point with band energies (10 atoms, 7×7×7 k-mesh, bands at 258 k-points): 6 s on 16 vCPUs (AMD EPYC).", "Together these used 16 vCPU-minutes."]}}